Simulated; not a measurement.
{"formula": "PdSe2", "space_group": "P-3m1", "property": "one free layer's structure and bands, and the energy to peel it off the crystal", "method": {"name": "r²SCAN+rVV10, with HSE06 for the gap that is marked so", "program": "dft", "known_error": "In our tests its exfoliation energies lay within the wide scatter of measurements for three crystals and 35% under the one measurement for a fourth, the gaps of 11 monolayers were on average a fifth narrower than tunnelling spectra give on a substrate (which itself narrows them), and the ionisation energies of three dichalcogenides were within 0.15 eV of the usual values on a substrate, so that with the narrow gaps their affinities came out 0.4 to 0.6 eV too large, while wide-gap BN's ionisation energy was 1.5 eV too small. Those tests were all without HSE06."}, "notes": ["Energies are for each Å² that the layer has in the crystal.", "The layer's values leave out spin–orbit coupling.", "The shortest contact between the crystal's layers is Se–Se.", "The layer was relaxed with about 14 Å of vacuum between its images, keeping its symmetry, and wasn't tested for distortions or unstable vibrations. Its cell is converged to about 0.3% by its stress, with any steps made between relaxations in fixed cells.", "The space group and the ground state are the bulk crystal's, as are the sizes of the errors in the later notes, though their warnings about the method hold for the layer too."], "caution": "Some of these results are doubtful; see the notes after them.", "structure": {"free_layer": {"layer_group_in_its_standard_setting": "p-3m1", "cell": {"a": 3.663, "b": 3.663, "gamma": 120.0}, "columns": ["element", "x", "y", "height_Å"], "atoms": [["Pd", 0.0, 0.0, 0.0], ["Se", 0.3333, 0.6667, -1.334], ["Se", 0.6667, 0.3333, 1.334]], "relaxed_in": "r²SCAN+rVV10"}, "bulk_crystal": {"cell": {"a": 3.75, "c": 4.896}, "sites": [["Pd", "1a", 0, 0, 0], ["Se", "2d", "1/3", "2/3", 0.2646]], "relaxed_in": "r²SCAN+rVV10", "starting_structure": "a calculated one from the Alexandria database"}}, "values": {"exfoliation_energy_meV_per_Å2": 29.9, "exfoliation_energy_meV_per_atom": 121, "layer_band_gap_eV": 0.8, "layer_gap_is_direct": false, "layer_least_direct_gap_eV": 1.21, "layer_valence_top_at": "Γ", "layer_conduction_bottom_at": "a point 0.5 of the way from Γ to M", "layer_band_gap_hse06_eV": 1.08, "layer_ionisation_energy_eV": 5.7, "layer_electron_affinity_eV": 4.9, "layer_magnetic_order": "none", "layer_thickness_between_outermost_nuclei_Å": 2.67, "layer_strain_when_freed_percent": -2.3, "layer_spacing_in_the_crystal_Å": 4.9, "shortest_contact_between_layers_Å": 3.16}, "ground_state": {"method": "r²SCAN+rVV10", "program": "dft", "energy_above_hull_meV_per_atom": 0, "magnetic_order": "none"}, "notes_on_the_results": {"notes": ["Where the edges lie is less sure than the gap, since other valleys may come close.", "In HSE06, by the DFT code, at the same positions and without spin–orbit coupling, the layer's gap is 1.08 eV, indirect by 0.52 eV. The crystal's gap in HSE06 is zero."]}, "run_times": {"this_property": ["r²SCAN+rVV10 single point, 7 runs (3 atoms): from 6 s (81 k-points, cell with vacuum) to 36 s (3,150 k-points) on 4 vCPUs (AMD EPYC), summing to 2.2 min.", "r²SCAN+rVV10 single point (3 atoms, 3,150 k-points): 19 s on 16 vCPUs (AMD EPYC).", "r²SCAN+rVV10 relaxation in a fixed cell, 4 runs (3 atoms, 225 k-points, cell with vacuum, 4 steps): 10 to 11 s each on 4 vCPUs (AMD EPYC), summing to 42 s.", "r²SCAN+rVV10 single point with band energies, 4 runs (3 atoms, 81 k-points, cell with vacuum): from 8 s (bands at 61 k-points) to 10 s (bands at 60 k-points) on 4 vCPUs (AMD EPYC), summing to 36 s.", "HSE06 single point with band energies, 2 runs (3 atoms): 16 s (288 k-points, bands at 7 k-points) and 22 s (144 k-points, bands at 6 k-points) on 16 vCPUs (AMD EPYC).", "HSE06 single point, 2 runs (3 atoms): 7 s (288 k-points) and 13 s (144 k-points) on 16 vCPUs (AMD EPYC).", "Together these used 35 vCPU-minutes."]}}